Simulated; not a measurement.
{"formula": "UHfSnS6", "space_group": "P-31c", "property": "magnetic ground state among collinear orders", "method": {"name": "r²SCAN+rVV10", "program": "dft", "known_error": "On compounds of Ce, Yb and the actinides in our tests, it told rightly whether a magnet has a net moment or is an antiferromagnet in 29 of 41, and gave moments to 30 of 43 that have no magnetic order. Its competing phases and elements may have used any of our builds. Put on one zero, their energies agreed within 0.13 meV per atom in nine of ten, but about one magnetic run in fifty ended in another state."}, "notes": ["The values leave out spin–orbit coupling."], "caution": "Some of these results are doubtful; see the notes after them.", "values": {"magnetic_order": "none", "kind_of_order_is_decided_in_this_method": true, "net_moment_μB_per_formula_unit": 0.0}, "structure": {"cell": {"a": 6.53, "c": 11.854}, "sites": [["U", "2c", "1/3", "2/3", 0.25], ["Hf", "2d", "2/3", "1/3", 0.25], ["Sn", "2b", 0, 0, 0], ["S", "12i", 0.0028, 0.3642, 0.6278]], "relaxed_in": "r²SCAN+rVV10", "starting_structure": "a calculated one from the Alexandria database"}, "ground_state": {"method": "r²SCAN+rVV10", "program": "dft", "energy_above_hull_meV_per_atom": 142}, "notes_on_the_results": {"notes": ["No lower state came from starting with parallel or opposed spins.", "In r²SCAN+rVV10, a gap as narrow as this crystal's is often half the real one, or less.", "Spin–orbit coupling takes the ground state's density of states at the Fermi level from 0.00 to 0.45 per eV per atom."]}}